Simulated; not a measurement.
{"title": "Diffusion of Ge through ScAl, by Al vacancies", "series": ["Ge in intermetallic compounds, on a host atom's site", "Guests in ScAl, on the Al site"], "method": "Plane-wave PAW DFT in our DFT code, in a neutral periodic cell of the ideal crystal, of fixed size, at 0 K, with no zero-point energy or spin–orbit coupling. The learned potential PET-OMat-S 1.0 proposed starting structures, and gives none of the values. r²SCAN relaxed them with quicker settings: a 2×2×2 k-mesh, a smearing of 0.2 eV, coarser grids, larger cores for a host's late metals, and plane waves that fade out around 390 eV. r²SCAN's energies are single points at those structures, on a 5×5×5 mesh (interpolated from a coarser one) with that cutoff at 390 eV and a search for lower electronic and magnetic states, and are extrapolated from a smearing of 0.1 eV to none. PBEsol, RPBE and optB86b-vdW gave single points on the coarse mesh, with spin only where r²SCAN has moments and with those structures stretched to each one's own lattice, and take r²SCAN's correction for the mesh.", "search": "The potential found 7 forms and tried 39 paths between them. r²SCAN then made 8 relaxations, screened the saddles that could matter by single points, and made 2 climbing-image elastic bands, from bent starts. No saddle's vibrations were calculated. The search allows one vacancy, within 6.1 Å of the guest, and at most one host atom on a wrong site, so it leaves out clusters of vacancies. This is diffusion through the perfect lattice, while in a real film grain boundaries are often much faster.", "definitions": "The migration barrier is the highest saddle of the lowest path found on which the guest can travel without end, over the defect's lowest form. The pair has to travel as a whole, so the vacancy must also get round the guest, or leave it and come back. A binding energy is positive where the two attract. The activation energies are the highest saddle over the lone guest on its site, with and without the cost of making the vacancy, and hold at low temperature while few guests are paired. But where a vacancy costs less than the binding energy, most guests on these sites are paired in equilibrium, so the one with equilibrium vacancies counts from the pair, and equals the migration barrier. Clusters aren't allowed for. A guest that prefers another sort of site has to pay that difference too. A removed host atom goes to a reservoir at either of two limits. Each is where the host meets that pure element (hexagonal close-packed Sc; face-centred cubic Al) or, if that comes first, where the other element's vacancies cost nothing. Each method has its own limits, which are named as in r²SCAN. These are outer bounds, which ignore antisites, the host's other compounds and any that the guest would form. A relaxation volume is by how much the defect would swell a free crystal, and directions are on the conventional cell's three axes.", "known_errors": "Against measurements, the main method's activation energies with equilibrium vacancies, taken at a pure element's chemical potential or midway between the two and not at these records' narrower limits, were 51% off on average (2.25 eV, and at worst 101% too high, for Mo in MoSi₂) for 10 cases in TiC, ZrC, NbC, NiAl, MoSi₂, TiSi₂, CoSi₂ and TiN, and 9 were too high. That misses our mark for the values. The other functionals erred alike. The cell's size and the search's limits explain a part. The rest, which wasn't tested, is probably that real samples are off stoichiometry, and diffuse by clusters of defects or along boundaries. So diffusion in a real film may be many decades faster. The barrier wasn't checked apart from the other terms. In tests, a final mesh 1.6 times as dense moved 9 barriers by 0.01 eV on average (0.4% of their size, and 0.03 eV at most), and 21 vacancies' formation energies by 0.03 eV on average (1.4% of their size, and 0.13 eV at most). Cells of twice the size moved 14 barriers by 0.09 eV on average (3.0% of their size, and 0.39 eV at most), and 12 vacancies' formation energies by 0.07 eV on average (2.3% of their size, and 0.29 eV at most). VASP in our DFT code's place moved 7 barriers by 0.01 eV on average (0.3% of their size, and 0.02 eV at most), and 4 vacancies' formation energies by 0.01 eV on average (0.3% of their size, and 0.02 eV at most). The search can miss a lower path or form. Of 53 routes that a test searched again, twice as hard and with other potentials, 4 ended with a saddle or a resting form over 0.1 eV lower, and 2 with one that much higher, by up to 23% of the barrier. Binding energies are less sure in proportion. The denser mesh moved 7 of them by 0.03 eV on average (9% of their size, and 0.06 eV at most), and the larger cells moved 10 by 0.04 eV (10%, and 0.14 eV at most).", "doubts": ["Some of these results are doubtful; see the notes after them."], "host": {"name": "ScAl", "structure": "CsCl type", "space_group": "Pm-3m (221)", "r²SCAN lattice constants, Å": [3.371, 3.371, 3.371], "r²SCAN bulk modulus, GPa": 81, "supercell": "108 sites, at least 14.3 Å from their images", "formation energy, eV per atom": {"r²SCAN": -0.49, "PBEsol": -0.47, "RPBE": -0.43, "optB86b-vdW": -0.48}, "r²SCAN mean Bader charges, e": {"Sc": 1.28, "Al": -1.28}, "r²SCAN chemical potentials, in eV from the pure elements'": {"Sc-rich": {"Sc": 0.0, "Al": -0.98}, "Al-rich": {"Sc": -0.98, "Al": 0.0}}}, "values": {"migration barrier, eV": {"r²SCAN": 2.81, "PBEsol": 2.65, "RPBE": 2.45, "optB86b-vdW": 2.53}, "vacancy's formation energy, eV": {"against pure Al": {"r²SCAN": 1.44, "PBEsol": 1.51, "RPBE": 1.24, "optB86b-vdW": 1.44}, "Sc-rich": {"r²SCAN": 0.45, "PBEsol": 0.58, "RPBE": 0.38, "optB86b-vdW": 0.49}, "Al-rich": {"r²SCAN": 1.44, "PBEsol": 1.51, "RPBE": 1.24, "optB86b-vdW": 1.44}}, "activation energy with equilibrium vacancies, eV": {"Sc-rich": {"r²SCAN": 2.91, "PBEsol": 2.93, "RPBE": 2.56, "optB86b-vdW": 2.74}, "Al-rich": {"r²SCAN": 3.89, "PBEsol": 3.87, "RPBE": 3.42, "optB86b-vdW": 3.69}}, "binding energy of the lowest pair, eV": {"r²SCAN": 0.35, "PBEsol": 0.3, "RPBE": 0.27, "optB86b-vdW": 0.28}, "activation energy at a fixed concentration of vacancies, eV": {"r²SCAN": 2.46, "PBEsol": 2.35, "RPBE": 2.18, "optB86b-vdW": 2.25}, "r²SCAN binding energy of a pair 5.84 Å apart, partly with the quicker settings, eV": 0.03, "the path's highest hop that moves the guest": {"in which": "the guest moves 3.17 Å", "its top over the lowest pair, eV": {"r²SCAN": 2.16, "PBEsol": 2.14, "RPBE": 1.86, "optB86b-vdW": 2.02}}, "directions": "That barrier is for travel in all three dimensions.", "agreement": "r²SCAN, PBEsol, RPBE and optB86b-vdW put the migration barrier from 2.45 to 2.81 eV, a spread of 13% of r²SCAN's value."}, "rates": {"about": "Each is log₁₀ of a rate in s⁻¹, as ν exp(−E/kT) with that functional's energy. ν is 6.5 THz, the frequency in a sine-shaped well of the limiting hop's r²SCAN height, length and mass. That leaves out the entropy and the number of equivalent hops, which can add two or more decades, and an error of 0.1 eV is 0.75 decades at 400 °C.", "one pair's passages over the highest saddle": {"100 °C": {"r²SCAN": -25.1, "PBEsol": -23.0, "RPBE": -20.3, "optB86b-vdW": -21.3}, "400 °C": {"r²SCAN": -8.2, "PBEsol": -7.0, "RPBE": -5.5, "optB86b-vdW": -6.1}, "800 °C": {"r²SCAN": -0.4, "PBEsol": 0.4, "RPBE": 1.3, "optB86b-vdW": 1.0}}}, "the lowest form, in r²SCAN": {"form": "The guest is on a site of Al, 0.1 Å from its centre. Empty site: Al (3.3 Å from the guest).", "guest's nearest atoms' distances, Å": {"Sc": [2.82, 2.82, 2.82, 2.82, 2.89, 2.9, 2.9, 2.9], "Al": [3.44, 3.44, 3.44, 3.45, 3.57]}, "guest's Bader charge, e": -1.96, "guest's Bader volume, Å³": 29.8, "guest's moment, μB": 0.0, "relaxation volume, Å³": -5.2, "atoms around the guest (x y z from it, Å)": "Sc 1.63 -1.62 -1.63; Sc -1.63 -1.62 -1.63; Sc 1.63 -1.62 1.64; Sc -1.63 -1.62 1.64; Sc 1.64 1.74 -1.63; Sc -1.64 1.74 -1.63; Sc 1.63 1.74 1.64; Sc -1.64 1.74 1.64; Al 3.44 0.07 0.00; Al 0.00 0.08 -3.44; Al -3.44 0.07 0.00; Al 0.00 0.08 3.45"}, "the highest saddle, in r²SCAN": {"on a hop in which": "an atom of Al moves 3.4 Å", "that atom's nearest atoms' distances, Å": {"Sc": [2.63, 2.63, 2.66, 2.66]}, "guest's nearest atoms' distances, Å": {"Sc": [2.84, 2.84, 2.85, 2.85, 2.89, 2.89, 2.9, 2.91], "Al": [3.4, 3.45, 3.47, 3.49, 3.5]}, "guest's Bader charge, e": -1.9, "guest's Bader volume, Å³": 29.1, "guest's moment, μB": 0.0, "relaxation volume, Å³": 7.0, "atoms around the guest (x y z from it, Å)": "Sc 1.69 1.62 -1.61; Sc 1.69 -1.62 -1.61; Sc 1.50 -1.77 1.64; Sc 1.51 1.76 1.65; Sc -1.69 1.70 1.60; Sc -1.69 -1.71 1.60; Sc -1.67 1.62 -1.73; Sc -1.67 -1.63 -1.73; Al -0.09 0.00 3.40; Al -3.45 0.00 -0.03; Al 0.07 0.00 -3.47; Al -0.05 3.49 -0.13; Al -0.05 -3.50 -0.13"}, "path": {"about": "Energies here are r²SCAN's with the quicker settings, over form A, which is the lowest with the final ones. These hops can be repeated without end, and each round advances the guest by 2.38 Å along [1 1 0] on average.", "forms": {"A": {"energy, eV": 0.0, "form": "The guest is on a site of Al, 0.1 Å from its centre. Empty site: Al (3.3 Å from the guest)."}, "B": {"energy, eV": 0.29, "form": "The guest is on a site of Al, 0.03 Å from its centre. Empty site: Al (4.7 Å from the guest)."}}, "hops": [{"from": "A", "to": "B", "in which": "an atom of Al moves 3.4 Å", "top, eV": 2.76}, {"from": "B", "to": "A", "in which": "an atom of Al moves 3.4 Å", "top, eV": 2.76}, {"from": "A", "to": "A", "in which": "the guest moves 3.17 Å", "top, eV": 2.14}]}, "notes_on_the_results": {"doubts": ["With the highest saddle the whole cell distorts (its far half by 0.11 Å), so that energy may depend much on the cell's size.", "A host atom's hop limits the path, and atoms can take wrong sites well under its top. Cycles with two host atoms on wrong sites weren't tried, so the barrier is an upper bound."]}, "run_times": ["r²SCAN relaxation of the perfect supercell, in our DFT code (108 atoms): 83 s on 16 vCPUs (AMD EPYC).", "r²SCAN single points at the full cutoff, on the fine mesh with a search for lower electronic states, and on the coarse mesh, in our DFT code, 6 runs (107 to 108 atoms): 26 to 48 s each on one H100.", "single points in PBEsol, RPBE, optB86b-vdW, in our DFT code, 4 runs (107 to 108 atoms): 10 to 22 s each on one H100.", "relaxations of a reference crystal or molecule in each functional, in our DFT code, 8 runs (1 to 8 atoms): 5 to 22 s each on 8 vCPUs (AMD EPYC, Intel Xeon).", "a search for forms and paths with the learned potential PET-OMat-S 1.0, which only proposes structures (107 atoms): 541 s on 8 vCPUs (AMD EPYC).", "a stretch of the search for the lowest path, which is many r²SCAN relaxations and elastic bands, in our DFT code (107 atoms): 57 s on one H100.", "a search for single sites' forms with the learned potential PET-OMat-S 1.0, which only proposes structures, 2 runs (107 to 108 atoms): 41 to 127 s each on 4 vCPUs (AMD EPYC, Intel Xeon).", "r²SCAN relaxations of one site, in our DFT code, 2 runs (107 to 108 atoms): 71 to 117 s each on 8 vCPUs (AMD EPYC, AMD EPYC 9755)."]}